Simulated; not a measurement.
{"formula": "KCe(SO4)2·H2O", "space_group": "P2_1/c", "property": "dielectric response", "method": {"name": "r²SCAN+U (U = 1 eV on Ce) finite displacements for the vibrations and the Born charges, by forces and Berry phases, and HSE06 perturbation theory for the electronic permittivity, at 0 K, in its magnetic order", "program": "dft", "known_error": "In our tests of this method on magnetic insulators in which HSE06 gave a value, most of them with a U, the electronic permittivity was typically 5% from the measured one (12 crystals, whose mean errors reached 10%), and the static one typically 7% (15, many measured at room temperature, whose mean errors reached 21%), but no tested crystal was molecular or hydrogen-bonded."}, "notes": ["Perturbation theory here doesn't take r²SCAN with spin, so the electronic permittivity is HSE06's, on the same structure.", "Harmonic stretches of bonds to H lie several per cent above the real ones.", "Any group that turns in the real crystal, and would add to the static permittivity, is held here in one orientation.", "The indices and the reflectance, at normal incidence, hold well below the gap and above the vibrations, and the polarisability is by Clausius and Mossotti's relation. A single permittivity is a mean over directions, and the single index and the reflectance follow from the mean electronic permittivity. The principal indices are listed lowest first, and the birefringence is their spread.", "Tensors have x along a and y in the plane of a and b, and a Born tensor is that of the atom at its site's listed position, with a row for each direction of the field. An element's sites are numbered in the structure's order.", "The listed frequencies are harmonic, at Γ and transverse, with each degenerate set given once. Stability away from Γ wasn't calculated.", "The remaining notes are on the crystal's structure and ground state.", "In our tests on UO₂, CeO₂ and CeF₃, the gap in r²SCAN+U was about 1 to 3 eV too narrow (against the measured gaps in Chen and Kaltsoyannis, J. Phys. Chem. C 126, 11426, 2022; Lukens et al., Chemical Science, 2023; and Itoh et al., Journal of Luminescence, 2009).", "r²SCAN+U can choose the wrong magnetic order, or give one to a crystal that really has none."], "caution": "The crystal's structure or ground state is in some doubt; see the notes after the results.", "values": {"static_permittivity": 8.1, "electronic_permittivity": 2.49, "ionic_permittivity": 5.61, "refractive_index": 1.58, "principal_refractive_indices": [1.55, 1.579, 1.603], "birefringence": 0.053, "reflectance_below_the_gap": 0.05, "electronic_polarisability_Å3_per_formula_unit": 15.6, "static_permittivity_tensor": [[7.84, 0, -0.5], [0, 8.26, 0], [-0.5, 0, 8.21]], "electronic_permittivity_tensor": [[2.56, 0, -0.03], [0, 2.4, 0], [-0.03, 0, 2.5]], "born_charges_e": [{"site": "K", "mean": 1.25, "tensor": [[1.32, -0.06, 0.06], [-0.05, 1.23, -0.11], [0.06, -0.11, 1.22]]}, {"site": "Ce", "mean": 4.19, "tensor": [[4.53, 0.02, 0], [0.01, 3.85, -0.03], [-0.1, -0.08, 4.2]]}, {"site": "H1", "mean": 0.54, "tensor": [[0.3, 0.03, 0.09], [0.05, 0.35, -0.06], [0.06, -0.05, 0.95]]}, {"site": "H2", "mean": 0.58, "tensor": [[0.47, 0.2, 0.18], [0.28, 0.75, 0.37], [0.14, 0.24, 0.52]]}, {"site": "S1", "mean": 3.64, "tensor": [[3.99, 0.6, -0.09], [0.39, 3.11, 0.75], [-0.02, 0.45, 3.8]]}, {"site": "S2", "mean": 3.54, "tensor": [[3.84, -0.3, -0.38], [-0.55, 3.56, -0.38], [-0.28, -0.73, 3.23]]}, {"site": "O1", "mean": -1.53, "tensor": [[-1.85, -0.29, 0.46], [-0.17, -1.2, 0.33], [0.42, 0.4, -1.53]]}, {"site": "O2", "mean": -1.63, "tensor": [[-1.2, 0.05, 0.15], [0.07, -1.29, -1.0], [0.14, -0.9, -2.41]]}, {"site": "O3", "mean": -1.72, "tensor": [[-2.12, 1.0, -0.7], [0.87, -1.61, 0.75], [-0.63, 0.69, -1.43]]}, {"site": "O4", "mean": -1.49, "tensor": [[-1.82, 0.3, 0.01], [0.28, -1.26, 0.08], [0.02, 0.2, -1.4]]}, {"site": "O5", "mean": -1.09, "tensor": [[-0.73, 0.09, -0.13], [0.14, -1.39, 0.23], [-0.07, 0.16, -1.14]]}, {"site": "O6", "mean": -1.48, "tensor": [[-2.03, -0.3, 0], [-0.23, -1.13, -0.02], [0.04, -0.01, -1.29]]}, {"site": "O7", "mean": -1.68, "tensor": [[-2.08, -1.14, -0.04], [-1.12, -2.07, -0.2], [-0.11, -0.36, -0.9]]}, {"site": "O8", "mean": -1.66, "tensor": [[-1.12, 0.3, 0], [0.24, -1.88, -0.65], [0, -0.69, -1.99]]}, {"site": "O9", "mean": -1.45, "tensor": [[-1.49, -0.04, 0.39], [-0.06, -1.01, 0.2], [0.33, 0.13, -1.84]]}], "infrared_active_frequencies_cm-1": [62, 64, 71, 81, 85, 92, 93, 96, 96, 98, 110, 114, 122, 127, 131, 132, 136, 138, 142, 145, 150, 164, 165, 167, 169, 171, 181, 183, 187, 191, 197, 202, 204, 206, 217, 219, 241, 284, 285, 416, 426, 434, 439, 474, 474, 487, 496, 547, 551, 576, 577, 582, 588, 605, 613, 615, 617, 632, 643, 652, 653, 691, 703, 750, 751, 991, 992, 994, 995, 1072, 1084, 1086, 1095, 1110, 1119, 1130, 1131, 1143, 1156, 1210, 1220, 1647, 1648, 3510, 3511, 3563, 3564], "permittivity_that_each_adds": [0.34, 0.32, 0.01, 0.05, 0.1, 0.2, 0.05, 0.1, 0.06, 0.11, 0.04, 0.24, 0.27, 0.09, 0.07, 0.04, 0.02, 0.09, 0.03, 0.53, 0.13, 0.2, 0.52, 0.13, 0.25, 0.01, 0.0, 0.06, 0.16, 0.09, 0.02, 0.01, 0.31, 0.01, 0.01, 0.16, 0.01, 0.02, 0.01, 0.01, 0.0, 0.0, 0.0, 0.0, 0.02, 0.01, 0.0, 0.0, 0.08, 0.0, 0.06, 0.0, 0.01, 0.01, 0.02, 0.0, 0.0, 0.04, 0.0, 0.02, 0.0, 0.05, 0.01, 0.0, 0.01, 0.0, 0.0, 0.0, 0.0, 0.0, 0.09, 0.05, 0.02, 0.09, 0.0, 0.01, 0.06, 0.02, 0.0, 0.0, 0.01, 0.0, 0.0, 0.0, 0.0, 0.01, 0.0], "other_optical_frequencies_cm-1": [54, 56, 63, 74, 75, 78, 87, 88, 92, 97, 99, 102, 105, 109, 117, 120, 125, 129, 130, 138, 140, 140, 146, 151, 160, 161, 162, 163, 168, 172, 177, 186, 189, 197, 204, 204, 207, 213, 220, 222, 283, 286, 409, 420, 429, 432, 465, 466, 477, 485, 549, 555, 592, 596, 598, 602, 608, 615, 616, 621, 626, 633, 651, 653, 696, 701, 751, 753, 991, 993, 994, 997, 1071, 1075, 1090, 1101, 1108, 1120, 1128, 1130, 1138, 1144, 1153, 1201, 1657, 1659, 3508, 3513, 3558, 3560], "highest_polar_longitudinal_frequency_cm-1": 3580}, "measured": ["Measured: refractive index 1.606 (single crystal, at 591 nm, greatest principal value, 298 K).", "Measured: refractive index 1.592 (single crystal, at 488 nm, middle principal value, 298 K).", "Measured: refractive index 1.588 (single crystal, at 591 nm, middle principal value, 298 K)."], "structure": {"cell": {"a": 10.151, "b": 8.525, "c": 10.329, "beta": 118.29}, "sites": [["K", "4e", 0.2153, 0.183, 0.1916], ["Ce", "4e", 0.2654, 0.6625, 0.0387], ["H", "4e", 0.2701, 0.5129, 0.4219], ["H", "4e", 0.3975, 0.0125, 0.0826], ["S", "4e", 0.0444, 0.6318, 0.1766], ["S", "4e", 0.4827, 0.689, 0.8939], ["O", "4e", 0.0447, 0.7458, 0.068], ["O", "4e", 0.064, 0.7117, 0.3108], ["O", "4e", 0.0998, 0.0483, 0.3869], ["O", "4e", 0.172, 0.5227, 0.2115], ["O", "4e", 0.3003, 0.5373, 0.5246], ["O", "4e", 0.3326, 0.6142, 0.83], ["O", "4e", 0.4049, 0.0833, 0.6103], ["O", "4e", 0.4724, 0.6709, 0.3037], ["O", "4e", 0.4765, 0.2354, 0.454]], "relaxed_in": "r²SCAN+U (U = 1 eV on Ce)", "starting_structure": "a measured one from the Crystallography Open Database"}, "ground_state": {"method": "r²SCAN+U", "program": "dft", "energy_above_hull_meV_per_atom": 3, "magnetic_order": "ferromagnetic", "kind_of_order_is_decided_in_this_method": false}, "notes_on_the_results": {"notes": ["Of the 5.61 that the ions add to the mean permittivity, 0.53 comes from the vibration at 145 cm⁻¹ (kinetic energy 58% O, 21% Ce and 14% S) and 0.52 from that at 165 cm⁻¹ (64% O and 22% Ce). The lowest vibration that adds 0.1 or more is at 62 cm⁻¹ (56% O, 24% Ce and 11% K), and adds 0.34. The polar vibrations' mean frequency, weighted by what each adds and taken over inverse squares, is 118 cm⁻¹.", "The lowest optical vibration's kinetic energy is 49% Ce and 45% O, and the highest one's 92% H.", "The structure's symmetry forbids piezoelectricity.", "For comparison, the crystal was relaxed again and calculated wholly in PBEsol, with a U of 4 eV on Ce. Its volume there is 1.1% smaller. Its gap on the k-mesh is then 4.01 eV. That gives a mean electronic permittivity of 2.72 and a static one of 8.95, with the lowest vibration at 56 cm⁻¹. That relaxation, and any run in PBEsol with phonons or Berry phases, count in this record's times, but not in its values.", "The remaining notes are on the crystal's structure and ground state.", "The magnetic order is undecided, since the lowest states are too close to rank with confidence."]}, "run_times": {"this_property": ["r²SCAN+U finite-difference Γ-point phonons with their ground state (60 atoms, 24 k-points, spin-polarised): 4.3 h on 16 vCPUs (AMD EPYC).", "r²SCAN+U single point with Berry-phase polarisation, 91 runs (60 atoms, 36 k-points, spin-polarised): 8.6 to 61 min each on 16 vCPUs, summing to 29 h.", "HSE06 single point (60 atoms, 6 k-points, spin-polarised): 34 min on 16 vCPUs (Intel Xeon).", "HSE06 DFPT permittivity and Born charges with their ground state (60 atoms, 6 k-points, spin-polarised): 87 min on 32 vCPUs (Intel Xeon).", "PBEsol+U single point, 3 runs (60 atoms, spin-polarised): from 69 s (16 k-points) to 6.1 min (60 k-points) on 16 vCPUs (Intel Xeon), summing to 10 min.", "PBEsol+U search for the lowest filling of the orbitals (60 atoms, 6 k-points, spin-polarised, light settings): 2.8 min on 16 vCPUs (Intel Xeon).", "PBEsol+U relaxation (60 atoms, 16 k-points, spin-polarised, 12 steps): 10 min on 16 vCPUs (Intel Xeon).", "PBEsol+U single point with band energies, 2 runs (60 atoms, 60 k-points, spin-polarised): 3.1 min (bands at 17 k-points) and 6.0 min (bands at 62 k-points) on 16 vCPUs (Intel Xeon).", "PBEsol+U DFPT Γ-point phonons, permittivity and Born charges with their ground state (60 atoms, 16 k-points, spin-polarised): 8.0 h on 16 vCPUs (Intel Xeon).", "Together these used 723 vCPU-hours."]}}